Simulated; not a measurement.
{"material": "bilayer NbOCl₂", "family": "bilayers of layered halides, oxides and other crystals", "design": {"layer": "NbOCl2"}, "joint": "bilayer NbOCl₂", "method": "Two layers in vacuum, at 0 K, with their atoms and lattice relaxed in r²SCAN+rVV10 (PAW, 500 eV, and 700 eV for the lattice). They are also pressed up to 1.2 Å closer and relaxed again, and the lower minimum is kept. Stiffnesses are those between the layers' centres of mass, with each plane of atoms free to move as a whole, and that for shear is the mean of two directions. The parted layers keep the joint's lattice. Where a crystal has two unlike gaps that alternate, only one is calculated. Band gaps are found on a k-mesh, where any spin–orbit shift is r²SCAN's, and any shift to HSE06 is interpolated from a mesh that may be coarser. Energies and forces have no spin–orbit coupling or dipole correction. No other stacking, magnetic order or charge-density wave is sought.", "check_against_measurements": {"summary": "The gap was compared with those of 43 bulk crystals (Crystallography Open Database), 36 of them with halogens outermost. On the 40 that gave a value it was 0.02 Å too wide on average, and 0.11 Å off in a change between two of them, against 1.0 Å for predicting none. Only three had gaps under 2 Å, which came out about 0.16 Å too narrow, and without them the error is 0.09 Å against 0.46. All but one had at most 8 atoms in a layer's cell, as only half of the list does. The comparison leaves out hydroxides, which are unchecked, and five layers with pnictogens outermost that had been compared earlier, one of which was 1.1 Å wider than its bulk crystal. The stiffnesses were compared with 13 crystals' each, nearly all from a bulk crystal's elastic constants or vibrations, which needn't be a bilayer's. A change in the shear stiffness was off by a factor of 2.3, against 2.7 for predicting none, and one in the normal stiffness by a factor of 2.6, which is no better than predicting none. Without that same pnictogen the factors are 1.5 and 1.9. The work of separation is unchecked.", "properties": {"gap between the layers": {"bar": "met", "least_change_taken_as_resolved": "0.35 Å"}}, "failed": {"normal stiffness": "an error in a change of 0.96 in the logarithm, against a bar of 0.25 and 0.88 for predicting no change"}}, "start": "The layers began as those of NbOBr₂ lie, with their elements replaced. Their gap began at 2.77 Å. Once relaxed, they were pressed 1.2 Å closer and relaxed again, which led to the same energy, within 0.002 J/m².", "spins": "The calculation has no spin polarisation, since parallel spins didn't lower the energy of one layer, as it began, by over 5 meV a cell.", "k_mesh": [14, 8], "values": {"normal_stiffness_GPa_per_nm": 40.5, "breathing_mode_per_cm": 31.5, "breathing_mode_share_of_rigid_motion": 0.99, "shear_stiffness_GPa_per_nm": 23.3, "shear_modes_per_cm": [23.0, 24.6], "gap_between_outermost_nuclei_angstrom": 2.349, "nearest_atoms": "Cl–Cl", "nearest_distance_angstrom": 3.51, "work_of_separation_J_per_m2": 0.215, "rigid_pull_angstrom_and_J_per_m2": [[-0.3595, 0.0387], [-0.1795, 0.0082], [0.0005, 0.0], [0.1805, 0.0059], [0.3605, 0.0197], [0.5405, 0.0375], [0.7205, 0.0566], [0.9005, 0.0752], [1.0805, 0.0925]], "one_layer_as_it_lies_in_the_joint": {"method": "HSE06 plus r²SCAN's spin–orbit shift", "band_gap_eV": 1.9}, "bilayer": {"method": "HSE06 plus r²SCAN's spin–orbit shift", "band_gap_eV": 1.88}}, "structure_before_relaxing": {"lattice_angstrom": [[3.8592, 0.0, 0.0], [0.0, 6.8974, 0.0], [0.0, 0.0, 25.92]], "symbols": ["Nb", "O", "Cl", "Cl", "Nb", "Cl", "Cl", "O", "Nb", "O", "Cl", "Cl", "Nb", "Cl", "Cl", "O"], "positions_angstrom": [[1.931, 6.55, 9.546], [0.163, 6.597, 9.537], [2.147, 1.626, 7.817], [2.108, 5.06, 7.52], [1.931, 3.584, 9.548], [2.108, 5.074, 11.574], [2.147, 1.61, 11.278], [0.163, 3.537, 9.558], [0.001, 4.719, 16.372], [2.092, 4.766, 16.362], [0.217, 6.693, 14.642], [0.178, 3.23, 14.346], [0.001, 1.753, 16.374], [0.178, 3.243, 18.4], [0.217, 6.677, 18.103], [2.092, 1.706, 16.383]], "layer": [0, 0, 0, 0, 0, 0, 0, 0, 1, 1, 1, 1, 1, 1, 1, 1]}, "structure": {"lattice_angstrom": [[3.8726, 0.0, 0.0], [0.0, 6.6883, 0.0], [0.0, 0.0, 25.92]], "symbols": ["Nb", "O", "Cl", "Cl", "Nb", "Cl", "Cl", "O", "Nb", "O", "Cl", "Cl", "Nb", "Cl", "Cl", "O"], "positions_angstrom": [[1.965, 6.362, 9.84], [0.156, 6.418, 9.839], [2.138, 1.554, 8.163], [2.109, 4.893, 7.892], [1.967, 3.431, 9.843], [2.114, 4.903, 11.785], [2.135, 1.547, 11.523], [0.157, 3.373, 9.854], [0.031, 4.62, 16.076], [2.093, 4.679, 16.066], [0.199, 6.504, 14.396], [0.177, 3.149, 14.134], [0.028, 1.69, 16.08], [0.172, 3.158, 18.028], [0.202, 6.497, 17.757], [2.092, 1.634, 16.081]], "layer": [0, 0, 0, 0, 0, 0, 0, 0, 1, 1, 1, 1, 1, 1, 1, 1]}, "run_times": ["r²SCAN+rVV10 single points, 2 runs (8 atoms): 10 to 24 s each on 16 vCPUs (AMD EPYC).", "r²SCAN+rVV10 relaxation of the lattice in the DFT code, 2 runs (16 atoms): 215 to 343 s each on 16 vCPUs (AMD EPYC).", "r²SCAN+rVV10 relaxation, 3 runs (8 to 16 atoms): 22 to 58 s each on 16 vCPUs (AMD EPYC, Intel Xeon).", "r²SCAN+rVV10 single points, 7 runs (16 atoms): 56 to 407 s each on 16 vCPUs (AMD EPYC, Intel Xeon).", "r²SCAN+rVV10 band edges, 4 runs (8 to 16 atoms): 15 to 50 s each on 16 vCPUs (AMD EPYC, Intel Xeon).", "r²SCAN spin–orbit band edges (8 atoms): 159 s on 16 vCPUs (Intel Xeon).", "HSE06 band edges, 2 runs (8 to 16 atoms): 445 to 458 s each on 16 vCPUs (AMD EPYC).", "r²SCAN spin–orbit band edges (16 atoms): 192 s on 60 vCPUs (Intel Xeon)."]}